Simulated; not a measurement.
{"formula": "KF", "space_group": "Fm-3m", "property": "relaxed structure and ground state", "method": {"name": "rev-vdW-DF2", "program": "VASP 6.6.1", "in_general": "The crystal is relaxed with density functional theory in VASP, a plane-wave PAW code, using rev-vdW-DF2, a nonlocal van der Waals functional, with spin. DFT starts from a learned potential's guess (PET-MAD or PET-OMat) where that lies near the starting structure, and from the starting structure too where the guess goes far. A few collinear magnetic orders are tried wherever a moment survives, and the relaxation keeps the starting symmetry unless such an order lowers it. All this is at 0 K, for perfectly ordered crystals, without zero-point energy, spin–orbit coupling or a Hubbard U. VASP gives the energies, forces and stresses, and our own optimiser moves the atoms and the cell, with the stress corrected for the finite cutoff."}, "structure": {"cell": {"a": 5.335}, "sites": [["K", "4a", 0, 0, 0], ["F", "4b", 0.5, 0.5, 0.5]], "relaxed_in": "rev-vdW-DF2", "starting_structure": "a measured one from the Crystallography Open Database", "before_relaxation": {"space_group": "Fm-3m", "cell": {"a": 5.347}, "sites": [["K", "4a", 0, 0, 0], ["F", "4b", 0.5, 0.5, 0.5]]}}, "values": {"volume_Å3_per_atom": 18.98, "density_g_per_cm3": 2.54, "formation_energy_eV_per_atom": -2.852, "band_gap_eV": 6.09, "least_direct_gap_eV": 6.09, "magnetic_order": "none"}, "measured": ["Measured at an unlisted temperature: a = 5.347 Å (Wyckoff, Crystal Structures, volume 1, 1963; COD 9008652). The relaxed volume is 0.7% smaller."], "notes_on_the_results": {"notes": ["Relaxed KF: space group Fm-3m, 2 atoms in the primitive cell, 18.98 Å³ per atom, 2.54 g/cm³", "Neighbours: K has 6 F at 2.67 Å [KF₆ octahedron]. F has 6 K at 2.67 Å. The shortest K–K distance is 3.77 Å.", "Formation energy: −2.852 eV per atom, from bcc K (space group Im-3m) and F₂ molecules.", "Magnetism: no moments survive from a start with parallel spins.", "Band gap (rev-vdW-DF2): 6.09 eV, direct, at Γ."]}, "run_times": {"this_calculation": ["VASP, rev-vdW-DF2 single point, 2 runs (2 atoms): 10 s (5×5×5 k-mesh, spin-polarised, light settings) and 10 s (8×8×8 k-mesh) on 16 vCPUs (AMD EPYC).", "The learned potential PET-OMat, finite-difference Hessian to precondition DFT's relaxation (2 atoms): 9 s on 4 vCPUs (AMD EPYC).", "VASP, rev-vdW-DF2 relaxation (2 atoms, 5×5×5 k-mesh, 3 steps): 19 s on 16 vCPUs (AMD EPYC).", "VASP, rev-vdW-DF2 single point with band energies (2 atoms, 6×6×6 k-mesh, bands at 70 k-points): 19 s on 16 vCPUs (AMD EPYC).", "Together these used 16 vCPU-minutes."]}}